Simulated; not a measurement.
{"formula": "SrCa3Ge2", "space_group": "Pmc2_1", "property": "point defect", "of": {"defect": "Li on Sr's site"}, "method": {"name": "HSE06 supercell at one k-point, with the atoms held where r²SCAN left them after a search in PBEsol, and corrected for its size", "program": "VASP 6.6.1, with our DFT code for the band gap and the permittivities, and pydefect 0.10.1 for the correction"}, "notes": ["Charges from +1 to −1 were calculated, in a supercell of 48 atoms whose images lie 12.0 Å apart. There, at one mean-value k-point, away from Γ, VASP relaxed eight defect structures with PBEsol, and then, with r²SCAN, the best at each charge that the defect held. A relaxation stops, often at its first step in the second functional, once it is predicted to gain under 4 meV more in the first or 8 meV in the second, and that gain is counted. One that runs out of steps may have up to 50 meV left. The size correction (after Kumagai and Oba) uses a static permittivity of 23 to 26 by axis.", "Only the nearest neighbours are listed, so longer bonds may be left out.", "A shallow level's depth isn't the hybrid's own, since the model takes its mass and permittivity from the study in r²SCAN."], "caution": "Some of these results are doubtful; see the notes after them.", "structure": {"cell": {"a": 4.894, "b": 9.051, "c": 7.909}, "sites": [["Sr", "2a", 0, 0.071, 0], ["Ca", "2a", 0, 0.33, 0.3693], ["Ca", "2b", 0.5, 0.1798, 0.6684], ["Ca", "2b", 0.5, 0.4262, 0.0429], ["Ge", "2a", 0, 0.3563, 0.7557], ["Ge", "2b", 0.5, 0.1489, 0.2795]], "relaxed_in": "r²SCAN", "starting_structure": "a calculated one from the Alexandria database"}, "values": {"host_band_gap_eV": 0.82, "stable_charges": [0, -1], "transition_levels": [{"charges": "0/-1", "above_valence_band_eV": 0.01, "below_conduction_band_eV": 0.81, "kind": "shallow acceptor"}]}, "ground_state": {"method": "r²SCAN", "program": "our DFT code", "energy_above_hull_meV_per_atom": 6, "magnetic_order": "none"}, "notes_on_the_results": {"notes": ["VASP then ran HSE06 on two of the defect's structures and on the perfect cell, with the atoms held. Those are the states that were stable in r²SCAN or might become so, and the hybrid hasn't tested any other charge. The valence-band top is the perfect cell's highest level, moved by r²SCAN's step from its k-point to the true top, and the gap of 0.8 eV is HSE06's by our DFT code.", "As the Fermi level rises through the gap, the defect's charge goes from 0 to −1. (0/−1) is shallow: no deeper state of its hole was found, and a hydrogen-like model with a calculated band mass of 0.46 free-electron masses binds it by roughly 0.01 eV. No positive state was found to be stable in the gap.", "Counting from the valence-band top, the study from r²SCAN's energies, in the same gap, has (0/−1) shallow, about 0.01 eV from the valence-band top by a hydrogen-like model.", "At a charge of −1, it has 3 Ge at 2.87 to 3.29 Å and 5 Ca at 3.36 to 3.65 Å, where Sr had 5 Ge at 3.23 to 3.60 Å and 6 Ca at 3.59 to 3.77 Å (of which 1 Ca is now 4.16 Å away and 2 Ge are now 4.02 to 4.06 Å away), and lies 0.5 Å off the site.", "In HSE06 some of the charge is in a band at a charge of 0, so that state is left out.", "These further numbers aren't settled. A state at a charge of 0 isn't counted, since some of the charge is in a band. If it is counted, then by HSE06's own states, at 0 and −1, (0/−1) lies 0.14 eV above the valence-band top. The energy of so spread a hole depends on the cell. At its one k-point, the perfect crystal's highest filled level lies 0.07 eV below the valence-band top, and the hole gains up to 0.09 eV by exchange with itself.", "The remaining notes are on the crystal's structure and ground state.", "At its size, the gap in r²SCAN is typically 20 to 40% too narrow, by our tests, and can be under half the real one."], "on_the_method": {"known_error": "Only two deep acceptors' levels were checked, which were 0.06 and 0.13 eV deeper than measured."}}, "run_times": {"this_property": ["Our DFT code, r²SCAN single point (12 atoms, 45 k-points): 31 s on 4 vCPUs (Intel Xeon).", "Our DFT code, HSE06 single point with band energies (12 atoms, 54 k-points, bands at 2 k-points): 3.1 min on 16 vCPUs (AMD EPYC).", "Our DFT code, r²SCAN single point with band energies (12 atoms, 72 k-points, bands at 4 k-points): 28 s on 4 vCPUs (Intel Xeon).", "Our DFT code, r²SCAN DFPT Γ-point phonons, permittivity and Born charges with their ground state (12 atoms, 108 k-points, further k-points of its own for the field's response): 2.1 min on 16 vCPUs (AMD EPYC).", "pydefect, finite-size charge corrections, 8 runs: 2 to 3 s each on 4 vCPUs (AMD EPYC), summing to 20 s.", "Its runs, timed or not, include those on the perfect crystal, and the semilocal search for the defect's structures."]}}